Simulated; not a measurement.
{"material": "amorphous Al₅₂Lu₂₁Hf₁₈Si₉ oxide", "nominal_atomic_percent": {"Al": 19.73, "Hf": 6.83, "Lu": 7.97, "O": 62.05, "Si": 3.42}, "how_its_cells_were_made": "The learned potential PET-MAD-S 1.6 cooled 6 melts of about 101 atoms (starting temperature 3300 to 4300 K) at 73 to 95 K/ps, with its pressure corrected to DFT's, to 45% of their starting temperature, and then to 300 K in a few ps. VASP, in r²SCAN+rVV10 without spin, then relaxed each glass's atoms and volume at 0 K. Springs kept the hot anions from pairing. So fast a quench leaves more disorder than a real glass has, and the composition may really crystallise or unmix.", "cell": "Number 3 of 6. One cell's values scatter about the glass's.", "atoms_in_the_cell": {"Al": 20, "Hf": 7, "Lu": 8, "O": 62, "Si": 3}, "structure": {"method": "A learned potential's quench, last relaxed in r²SCAN+rVV10 by our DFT code.", "cubic_cell_side_angstrom": 10.825, "positions_angstrom": {"Al": [[6.68, 2.6, 2.29], [3.65, 6.33, 0.86], [7.89, 9.62, 2.17], [2.17, 3.5, 0.15], [6.09, 10.17, 8.3], [6.22, 10.15, 5.23], [10.43, 8.07, 3.44], [9.18, 1.06, 1.21], [1.37, 3.37, 7.81], [8.82, 9.46, 9.84], [8.25, 1.11, 4.35], [3.92, 1.22, 1.05], [3.32, 3.97, 3.08], [0.7, 5.15, 2.65], [9.11, 7.02, 0.93], [9.79, 3.22, 9.07], [1.33, 10.4, 1.92], [6.93, 3.94, 7.8], [3.49, 1.11, 8.74], [5.57, 8.33, 3.01]], "Hf": [[9.78, 6.19, 8.55], [1.54, 8.62, 9.51], [1.32, 0.41, 6.83], [9.63, 4.07, 1.09], [4.86, 8.82, 0.16], [3.87, 8.22, 6.4], [0.3, 2.7, 4.41]], "Lu": [[3.72, 5.9, 8.63], [3.31, 0.19, 4.36], [6.85, 7.34, 7.87], [1.31, 5.57, 5.85], [5.08, 3.67, 10.82], [0.6, 0.8, 10.09], [8.85, 0.91, 7.31], [2.61, 7.62, 3.43]], "O": [[3.31, 3.0, 1.61], [2.56, 1.98, 7.47], [4.38, 3.13, 4.24], [9.53, 1.84, 5.24], [2.4, 4.83, 7.54], [0.78, 3.44, 6.06], [7.65, 0.19, 5.7], [8.29, 2.6, 1.67], [5.6, 1.77, 1.24], [0.85, 3.92, 1.24], [2.14, 10.67, 8.73], [1.14, 3.05, 9.6], [0.44, 7.03, 9.58], [8.82, 8.03, 7.49], [6.42, 8.86, 1.43], [7.83, 5.5, 7.82], [6.11, 6.66, 3.17], [5.02, 6.71, 7.14], [10.75, 1.6, 8.01], [9.57, 8.38, 4.89], [9.33, 4.73, 10.06], [5.16, 0.84, 5.17], [1.44, 1.07, 4.84], [10.57, 9.91, 6.72], [3.28, 7.5, 10.39], [8.23, 2.77, 8.23], [3.26, 4.88, 10.59], [0.1, 7.08, 6.79], [2.74, 9.97, 6.14], [9.71, 2.14, 10.57], [5.82, 8.67, 9.25], [4.08, 7.95, 1.91], [2.96, 5.66, 2.36], [5.43, 6.07, 0.6], [3.41, 2.08, 10.27], [7.81, 10.35, 8.63], [1.6, 9.69, 0.37], [1.76, 4.17, 3.86], [0.13, 0.8, 1.53], [5.07, 0.68, 8.3], [8.48, 10.37, 0.53], [4.27, 10.58, 0.08], [5.57, 4.31, 8.91], [5.98, 4.19, 2.08], [8.58, 0.33, 2.84], [6.79, 9.43, 3.74], [9.16, 8.3, 2.19], [2.93, 6.86, 5.31], [10.47, 6.06, 1.44], [8.64, 7.67, 10.17], [0.64, 6.61, 3.76], [7.97, 5.71, 1.41], [2.74, 7.91, 7.97], [10.5, 9.79, 9.44], [2.89, 0.39, 2.29], [10.12, 4.05, 3.2], [10.59, 4.47, 7.97], [6.17, 3.2, 6.35], [5.83, 9.25, 6.71], [6.88, 2.25, 4.0], [1.04, 9.14, 3.13], [4.35, 8.98, 4.3]], "Si": [[10.0, 8.4, 6.42], [6.42, 5.76, 1.89], [5.59, 2.46, 5.08]]}}, "density": {"method": "The volume that VASP's r²SCAN+rVV10 gave after the learned potential's quench.", "known_error": "It was 4% from the measured density (root mean square) in 45 oxide glasses and dense films.", "g_per_cm3": 5.58}, "thermal_conductivity": {"method": "Calculated by the harmonic theory of Allen and Feldman, in r²SCAN+rVV10 without spin, by our plane-wave PAW DFT code. That relaxed the cell's atoms again at its volume, to 0.003 eV/Å, and found its force constants by perturbation theory, at 500 eV and Γ. They were interpolated to 4×4×4 wavevectors, with the long-ranged forces of the Born charges. A mode's diffusivity sums its couplings to the others by the heat flux, and we gave that sum's delta function a Gaussian's standard deviation of 1.3 meV, which is four spacings of the lower half of the modes. The modes have Bose–Einstein statistics, and the structure is frozen at every temperature. Anharmonicity, the long free paths of sound waves, any electrons' heat and a film's interfaces are left out.", "known_error": "It usually reads low, and it failed its check on films. For about 55 bulk oxide glasses at room temperature, it gave a median 0.8 of the measured value, and 0.65 to 1.1 for eight in ten. About a quarter of those were measured as diffusivities, which we multiplied by our own heat capacities. For 19 oxide and nitride films the median was 0.8 too, but that range was 0.5 to 1.6, and it predicted the changes between one laboratory's films no better than assuming none. In–Zn and In–Ga–Zn oxides read 0.45 to 0.75, and no oxide of Hf or Zr could be checked. Other temperatures are nearly unchecked, and the cold values can be much lower still, as Si₃N₄'s was at 100 K.", "at_300_k_w_per_m_k": 0.83, "along_x_y_and_z_at_300_k_w_per_m_k": [0.859, 0.808, 0.822], "by_temperature_w_per_m_k": {"100 K": 0.36, "150 K": 0.527, "200 K": 0.658, "250 K": 0.757, "300 K": 0.83, "400 K": 0.924, "500 K": 0.979, "600 K": 1.01}}, "dielectric_response": {"method": "Perturbation theory in r²SCAN+rVV10 by our DFT code, on a shifted 2×2×2 mesh, with the ions' part from the harmonic modes at Γ. One soft mode can dominate that part in a cell.", "known_error": "These weren't themselves checked against measurements. In 356 oxide cells both constants were a median 2% above those of a method in VASP, whose static constant erred by about 25% against measured oxides. That one was 1.6 to 1.8 times too high for five of nine films with much La or Zr, and only 0.4 to 0.6 of the four highest measured constants, those of Nb₂O₅, SrTa₂O₆, LaLuO₃ and a bismuth borate.", "electronic_dielectric_constant": 3.16, "static_dielectric_constant": 10.9, "mean_born_charges_e": {"Al": 2.82, "Hf": 4.59, "Lu": 3.46, "O": -2.03, "Si": 3.29}}, "run_times": ["r²SCAN+rVV10 relaxation, perturbation theory with a field and Allen–Feldman sums in our DFT code (100 atoms): 584 s on 16 vCPUs (AMD EPYC)."]}